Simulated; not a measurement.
{"material": "amorphous B₅₄Al₂₈Mg₁₃Si₅ oxynitride with 25% N", "family": "silicate glasses and oxynitrides", "design": {"base": "B", "second": "Al", "second_percent": 28, "third": "Si", "third_percent": 5, "fourth": "Mg", "fourth_percent": 13, "nitrogen": 25}, "nominal_atomic_percent": {"Al": 12.19, "B": 23.5, "Mg": 5.66, "N": 14.12, "O": 42.36, "Si": 2.18}, "method": "One cell of this glass, which learned potentials quenched from the melt and DFT then relaxed. One cell's values scatter about the glass's. Springs kept the hot anions from pairing. So fast a quench leaves more disorder than a real glass has, and the composition may really crystallise or unmix. VASP then calculated the cells in r²SCAN+rVV10 at one k-point, without spin. A cell counts as relaxed if no force is over 0.15 eV/Å. A learned potential proposes how the ions follow a strain or a field, and directions in which it slides are pinned. That can leave one cell's modulus a fifth too high. The moduli are Voigt's averages, an upper bound. Neighbours are counted within 1.32 times the cation's usual distance to its three nearest anions, and their means are over the cations. The mean bond length averages each kind of bond's median. The formation energy is from the elements' crystals and molecules, whose runs had their own cutoff and k-meshes, with no correction. The electrons' responses are plain r²SCAN's. The spectrum is of independent electrons on a finer mesh, with the empty bands raised by HSE06's shift. Tauc's line is fitted where α is 30,000 to 200,000 per cm, and no gap is given where it ends well below the cells' lowest transitions. The index is at 633 nm, from ε∞ in a finite field, with that spectrum's dispersion.", "check_against_measurements": {"summary": "Against measurements on dense films and bulk glasses of oxides and oxynitrides, this method's mean error, and its root-mean-square error in a change, were: density 1% low and 5% (45 cases); Young's modulus 18% low and 21% (29 cases); index 1% high and 3% (34 cases); dielectric constant κ 3% low and 37% (76 cases); Tauc gap 13% low and 23% (31 cases, and 1 with no value). Over amorphous materials of all sorts, they were 1% high and 2% for 50 bond lengths, and 1% high and 13% for 53 coordination numbers. No formation energy or thermal conductivity was compared.", "properties": {"density": {"bar": "met", "least_change_taken_as_resolved": "12%"}, "Young's modulus": {"bar": "missed, with an error in a change of 21% (23% among films), against a bar of 11% and 64% for predicting no change", "least_change_taken_as_resolved": "26%"}, "refractive index": {"bar": "missed, with an error in a change of 4.1% among films, against a bar of 3.5% and 19% for predicting no change", "least_change_taken_as_resolved": "7%"}, "dielectric constant κ": {"bar": "missed, with an error in a change of 37% (45% among films), against a bar of 15% and 90% for predicting no change", "least_change_taken_as_resolved": "57%"}, "Tauc gap": {"bar": "missed, with an error in a change of 23%, against a bar of 9% and 39% for predicting no change", "least_change_taken_as_resolved": "26%"}, "mean bond length": {"bar": "missed, with an error in a change of 2.7% among films, against a bar of 2% and 22% for predicting no change", "least_change_taken_as_resolved": "4%"}, "mean coordination number": {"bar": "missed, with an error in a change of 13% (15% among films), against a bar of 10% and 69% for predicting no change", "least_change_taken_as_resolved": "17%"}}}, "atoms_in_the_cell": {"Al": 12, "B": 24, "Mg": 6, "N": 14, "O": 43, "Si": 2}, "density_g_per_cm3": 2.493, "youngs_modulus_gpa": 77.539, "mean_coordination": 3.636, "mean_bond_length_angstrom": 1.674, "formation_energy_ev_per_atom": -2.307, "static_dielectric_constant": 6.995, "refractive_index": 1.671, "tauc_gap_ev": 5.212, "bulk_modulus_gpa": 66.541, "shear_modulus_gpa": 29.691, "electronic_dielectric_constant": 2.74, "hse06_gap_between_levels_at_gamma_ev": 4.611, "failures": [], "structure_from_the_learned_potential": {"cubic_cell_side_angstrom": 10.385, "positions_angstrom": {"Al": [[7.232, 2.335, 4.612], [9.628, 7.019, 9.066], [4.315, 3.086, 3.423], [8.761, 4.057, 8.837], [8.13, 4.41, 2.331], [0.36, 5.266, 3.281], [1.229, 7.453, 5.429], [2.607, 5.508, 7.258], [0.78, 2.275, 7.655], [6.189, 0.842, 9.829], [2.938, 0.009, 9.236], [4.683, 6.335, 9.151]], "B": [[4.925, 3.292, 9.49], [9.911, 0.172, 8.627], [0.6, 9.853, 6.405], [6.347, 1.719, 7.152], [8.475, 6.303, 3.905], [7.001, 3.386, 0.237], [2.939, 0.299, 6.245], [6.977, 7.864, 10.256], [6.508, 7.928, 6.053], [4.622, 1.569, 5.362], [7.367, 9.754, 4.548], [4.552, 8.799, 9.702], [6.304, 4.858, 4.119], [1.543, 4.083, 9.666], [1.951, 7.86, 9.938], [7.849, 6.087, 7.376], [10.292, 5.05, 0.639], [8.612, 10.15, 0.519], [1.887, 3.04, 2.304], [3.948, 1.858, 7.764], [3.394, 6.802, 1.271], [2.676, 3.327, 5.743], [1.371, 1.844, 0.189], [4.076, 7.413, 6.275]], "Mg": [[3.839, 9.113, 4.21], [10.1, 4.817, 6.33], [0.689, 0.012, 1.801], [8.265, 0.328, 6.708], [5.845, 5.985, 1.886], [5.438, 4.444, 6.905]], "N": [[2.89, 0.9, 7.586], [5.64, 7.882, 9.657], [5.006, 2.152, 6.794], [7.23, 5.75, 3.467], [5.852, 2.605, 10.291], [10.343, 0.451, 7.338], [2.071, 7.28, 0.913], [4.08, 6.583, 7.405], [9.204, 9.528, 1.678], [9.431, 0.146, 9.791], [1.259, 2.688, 9.441], [3.127, 8.537, 9.421], [9.665, 5.226, 1.861], [4.069, 0.259, 5.404]], "O": [[7.411, 2.12, 6.408], [6.685, 0.786, 8.108], [2.979, 7.803, 5.499], [7.256, 10.322, 0.439], [3.443, 4.305, 6.293], [3.926, 2.463, 8.981], [1.742, 10.196, 5.754], [9.176, 6.414, 7.427], [1.035, 2.142, 1.551], [3.308, 2.573, 4.797], [3.222, 2.858, 2.105], [6.919, 4.515, 1.027], [2.074, 4.93, 8.775], [8.211, 3.032, 10.104], [6.888, 9.197, 3.4], [1.234, 5.977, 6.308], [5.157, 4.623, 3.333], [8.047, 2.983, 3.261], [7.969, 0.552, 4.675], [0.772, 7.814, 9.261], [1.421, 3.076, 6.204], [1.183, 6.899, 3.631], [7.057, 7.69, 1.305], [4.278, 6.09, 0.578], [6.502, 4.197, 5.269], [1.801, 0.527, 0.091], [7.438, 4.916, 7.94], [2.032, 9.329, 2.921], [4.685, 10.224, 9.813], [6.899, 6.819, 6.713], [1.203, 4.609, 0.529], [5.499, 1.926, 4.23], [9.741, 3.379, 7.594], [3.649, 7.226, 2.613], [5.215, 7.973, 5.617], [8.105, 7.729, 9.532], [1.408, 3.894, 3.259], [8.83, 7.557, 3.485], [9.65, 5.353, 9.772], [7.329, 9.016, 5.782], [9.476, 5.539, 4.572], [5.007, 4.568, 8.965], [0.095, 8.641, 6.095]], "Si": [[2.028, 7.791, 2.532], [8.051, 8.53, 2.39]]}}, "structure_relaxed_by_dft": {"cubic_cell_side_angstrom": 10.359, "positions_angstrom": {"Al": [[7.221, 2.34, 4.589], [9.608, 6.984, 9.038], [4.317, 3.079, 3.385], [8.742, 4.024, 8.823], [8.116, 4.428, 2.318], [0.373, 5.269, 3.281], [1.224, 7.437, 5.418], [2.604, 5.498, 7.246], [0.788, 2.249, 7.628], [6.176, 0.835, 9.82], [2.933, 0.018, 9.217], [4.703, 6.299, 9.134]], "B": [[4.9, 3.259, 9.487], [9.883, 0.163, 8.612], [0.583, 9.825, 6.385], [6.323, 1.731, 7.135], [8.455, 6.304, 3.918], [6.969, 3.384, 0.261], [2.918, 0.272, 6.2], [6.968, 7.853, 10.224], [6.502, 7.906, 6.033], [4.599, 1.565, 5.322], [7.344, 9.747, 4.539], [4.541, 8.773, 9.665], [6.283, 4.864, 4.113], [1.542, 4.056, 9.646], [1.943, 7.846, 9.905], [7.831, 6.05, 7.359], [10.285, 5.046, 0.646], [8.601, 10.133, 0.531], [1.876, 3.043, 2.294], [3.927, 1.83, 7.736], [3.391, 6.799, 1.268], [2.668, 3.327, 5.707], [1.35, 1.826, 0.193], [4.072, 7.388, 6.262]], "Mg": [[3.88, 9.049, 4.187], [10.1, 4.766, 6.303], [0.691, 0.036, 1.847], [8.231, 0.351, 6.704], [5.822, 6.0, 1.897], [5.408, 4.419, 6.889]], "N": [[2.859, 0.884, 7.546], [5.638, 7.871, 9.623], [4.982, 2.139, 6.769], [7.21, 5.755, 3.47], [5.823, 2.593, 10.312], [10.307, 0.445, 7.313], [2.068, 7.274, 0.919], [4.09, 6.563, 7.396], [9.19, 9.512, 1.689], [9.408, 0.169, 9.777], [1.231, 2.667, 9.421], [3.118, 8.519, 9.386], [9.649, 5.251, 1.855], [4.05, 0.249, 5.36]], "O": [[7.387, 2.125, 6.379], [6.679, 0.81, 8.104], [2.969, 7.79, 5.497], [7.233, 10.275, 0.447], [3.434, 4.308, 6.258], [3.912, 2.419, 8.965], [1.712, 10.168, 5.703], [9.164, 6.361, 7.408], [1.02, 2.132, 1.562], [3.318, 2.559, 4.772], [3.212, 2.872, 2.073], [6.888, 4.532, 1.032], [2.076, 4.894, 8.747], [8.184, 3.025, 10.107], [6.852, 9.178, 3.4], [1.235, 5.961, 6.296], [5.129, 4.633, 3.323], [8.051, 3.003, 3.253], [7.961, 0.565, 4.655], [0.76, 7.794, 9.234], [1.412, 3.074, 6.175], [1.199, 6.886, 3.629], [7.046, 7.667, 1.307], [4.265, 6.074, 0.573], [6.477, 4.195, 5.261], [1.795, 0.511, 0.107], [7.407, 4.886, 7.935], [2.022, 9.331, 2.925], [4.67, 10.208, 9.785], [6.898, 6.793, 6.679], [1.221, 4.587, 0.544], [5.495, 1.928, 4.193], [9.713, 3.345, 7.574], [3.667, 7.25, 2.617], [5.21, 7.937, 5.577], [8.104, 7.708, 9.51], [1.407, 3.889, 3.266], [8.808, 7.559, 3.5], [9.646, 5.317, 9.741], [7.301, 9.018, 5.786], [9.46, 5.521, 4.563], [4.982, 4.533, 8.944], [0.079, 8.606, 6.088]], "Si": [[2.027, 7.795, 2.528], [8.027, 8.52, 2.391]]}}, "run_times": ["melt and quench on the learned potential PET-MAD-S 1.6 (with VASP's single points, to correct its pressure), 6 runs (99 to 101 atoms): 3,259 to 6,278 s each on 4 vCPUs (AMD EPYC, Intel Xeon).", "r²SCAN+rVV10 relaxation in VASP, 6 runs (99 to 101 atoms): 287 to 487 s each on 16 vCPUs (AMD EPYC, Intel Xeon).", "r²SCAN response to a field in VASP, 4 runs (99 to 101 atoms): 779 to 945 s each on 16 vCPUs (AMD EPYC).", "r²SCAN+rVV10 force constants in VASP, 4 runs (99 to 101 atoms): 379 to 847 s each on 16 vCPUs (AMD EPYC, Intel Xeon).", "r²SCAN+rVV10 elastic constants in VASP, 6 runs (99 to 101 atoms): 561 to 935 s each on 16 vCPUs (AMD EPYC, Intel Xeon).", "HSE06 levels in VASP, 4 runs (99 to 101 atoms): 73 to 142 s each on 16 vCPUs (AMD EPYC, Intel Xeon).", "r²SCAN optical spectrum in VASP, 4 runs (99 to 101 atoms): 317 to 605 s each on 16 vCPUs (AMD EPYC, Intel Xeon)."]}